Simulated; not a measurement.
{"material": "amorphous Ti₆₅Ga₁₃La₁₂Hf₁₀ oxide", "family": "optical oxide films and glasses", "design": {"base": "Ti", "second": "Ga", "second_percent": 13, "third": "La", "third_percent": 12, "fourth": "Hf", "fourth_percent": 10}, "nominal_atomic_percent": {"Ga": 4.52, "Hf": 3.48, "La": 4.17, "O": 65.22, "Ti": 22.61}, "method": "One cell of this glass, which learned potentials quenched from the melt and DFT then relaxed. One cell's values scatter about the glass's. Springs kept the hot anions from pairing. So fast a quench leaves more disorder than a real glass has, and the composition may really crystallise or unmix. VASP then calculated the cells in r²SCAN+rVV10 at one k-point, without spin. A cell counts as relaxed if no force is over 0.15 eV/Å. A learned potential proposes how the ions follow a strain or a field, and directions in which it slides are pinned. That can leave one cell's modulus a fifth too high. The moduli are Voigt's averages, an upper bound. Neighbours are counted within 1.32 times the cation's usual distance to its three nearest anions, and their means are over the cations. The mean bond length averages each kind of bond's median. The formation energy is from the elements' crystals and molecules, whose runs had their own cutoff and k-meshes, with no correction. The electrons' responses are plain r²SCAN's. The spectrum is of independent electrons on a finer mesh, with the empty bands raised by HSE06's shift. Tauc's line is fitted where α is 30,000 to 200,000 per cm, and no gap is given where it ends well below the cells' lowest transitions. The index is at 633 nm, from ε∞ in a finite field, with that spectrum's dispersion.", "check_against_measurements": {"summary": "Against measurements on dense films and bulk glasses of oxides and oxynitrides, this method's mean error, and its root-mean-square error in a change, were: density 1% low and 5% (45 cases); Young's modulus 18% low and 21% (29 cases); index 1% high and 3% (34 cases); dielectric constant κ 3% low and 37% (76 cases); Tauc gap 13% low and 23% (31 cases, and 1 with no value). Over amorphous materials of all sorts, they were 1% high and 2% for 50 bond lengths, and 1% high and 13% for 53 coordination numbers. No formation energy or thermal conductivity was compared.", "properties": {"density": {"bar": "met", "least_change_taken_as_resolved": "12%"}, "Young's modulus": {"bar": "missed, with an error in a change of 21% (23% among films), against a bar of 11% and 64% for predicting no change", "least_change_taken_as_resolved": "26%"}, "refractive index": {"bar": "missed, with an error in a change of 4.1% among films, against a bar of 3.5% and 19% for predicting no change", "least_change_taken_as_resolved": "7%"}, "dielectric constant κ": {"bar": "missed, with an error in a change of 37% (45% among films), against a bar of 15% and 90% for predicting no change", "least_change_taken_as_resolved": "57%"}, "Tauc gap": {"bar": "missed, with an error in a change of 23%, against a bar of 9% and 39% for predicting no change", "least_change_taken_as_resolved": "26%"}, "mean bond length": {"bar": "missed, with an error in a change of 2.7% among films, against a bar of 2% and 22% for predicting no change", "least_change_taken_as_resolved": "4%"}, "mean coordination number": {"bar": "missed, with an error in a change of 13% (15% among films), against a bar of 10% and 69% for predicting no change", "least_change_taken_as_resolved": "17%"}}}, "atoms_in_the_cell": {"Ga": 5, "Hf": 3, "La": 5, "O": 67, "Ti": 23}, "density_g_per_cm3": 4.978, "youngs_modulus_gpa": 100.336, "mean_coordination": 5.806, "mean_bond_length_angstrom": 2.056, "formation_energy_ev_per_atom": -3.253, "bulk_modulus_gpa": 83.029, "shear_modulus_gpa": 38.633, "failures": [], "structure_from_the_learned_potential": {"cubic_cell_side_angstrom": 10.807, "positions_angstrom": {"Ga": [[9.631, 9.267, 6.149], [7.367, 10.679, 9.67], [3.562, 3.307, 3.656], [0.47, 4.956, 6.934], [2.746, 9.764, 6.485]], "Hf": [[1.198, 2.351, 5.605], [4.355, 9.391, 3.554], [8.835, 1.061, 3.835]], "La": [[5.527, 1.336, 1.525], [9.023, 2.399, 0.509], [1.401, 0.698, 9.037], [6.796, 6.919, 4.55], [7.918, 7.512, 8.639]], "O": [[1.449, 7.056, 9.58], [2.551, 6.461, 4.018], [4.26, 0.331, 4.514], [8.009, 8.32, 6.258], [6.412, 3.521, 7.151], [2.292, 9.125, 2.843], [1.563, 3.589, 7.549], [9.906, 6.675, 0.365], [1.601, 9.334, 7.798], [2.999, 8.656, 5.133], [4.056, 10.341, 1.721], [3.069, 7.592, 0.691], [3.748, 5.062, 7.501], [2.258, 5.405, 1.634], [9.122, 9.022, 2.005], [8.898, 10.713, 7.195], [8.058, 5.154, 10.149], [4.293, 10.314, 7.35], [4.083, 2.238, 7.771], [3.133, 4.971, 9.991], [6.829, 3.388, 0.996], [4.879, 7.489, 3.111], [7.212, 6.091, 6.914], [0.685, 8.959, 0.372], [0.466, 7.23, 2.447], [2.196, 2.02, 3.779], [1.555, 6.458, 6.612], [4.789, 2.723, 5.041], [5.959, 8.997, 10.596], [9.904, 0.665, 2.071], [10.203, 5.841, 8.117], [8.575, 9.28, 10.308], [3.177, 10.127, 10.014], [0.165, 8.747, 5.035], [2.369, 0.852, 6.331], [0.613, 4.846, 10.75], [5.745, 6.007, 9.144], [9.792, 3.298, 9.159], [9.205, 3.145, 2.993], [7.759, 1.605, 8.879], [0.709, 2.856, 1.507], [2.552, 4.058, 5.174], [4.591, 4.811, 3.285], [5.385, 3.481, 9.629], [10.044, 8.369, 7.838], [6.916, 1.771, 3.652], [8.342, 10.274, 4.827], [3.547, 2.954, 1.726], [7.549, 0.459, 0.692], [10.585, 4.097, 5.48], [2.399, 2.588, 9.993], [8.544, 2.247, 5.679], [4.11, 7.933, 8.804], [7.304, 4.404, 4.687], [10.781, 1.293, 4.389], [6.241, 1.039, 6.468], [5.777, 9.07, 5.193], [7.446, 7.246, 1.784], [5.067, 5.876, 0.766], [9.104, 6.048, 3.603], [10.213, 0.596, 10.176], [4.944, 6.061, 5.722], [6.675, 9.581, 8.179], [1.586, 0.373, 1.203], [6.299, 9.783, 2.599], [0.021, 1.62, 7.204], [5.517, 0.684, 9.647]], "Ti": [[6.949, 9.888, 6.228], [6.34, 4.731, 10.728], [3.92, 6.137, 2.37], [3.116, 3.683, 8.548], [5.732, 5.261, 7.366], [4.77, 9.602, 9.121], [5.864, 2.168, 8.512], [1.091, 6.66, 0.64], [0.903, 1.392, 2.518], [7.18, 9.037, 1.26], [4.363, 1.113, 6.095], [10.037, 10.006, 0.561], [9.059, 1.658, 7.414], [0.876, 7.661, 8.018], [2.59, 9.604, 0.903], [9.111, 4.337, 4.261], [2.211, 3.71, 0.679], [1.439, 8.004, 3.969], [3.991, 6.606, 10.08], [6.641, 2.753, 5.23], [9.33, 7.178, 2.031], [9.902, 4.966, 9.702], [3.135, 5.727, 5.657]]}}, "structure_relaxed_by_dft": {"cubic_cell_side_angstrom": 10.776, "positions_angstrom": {"Ga": [[9.605, 9.278, 6.15], [7.364, 10.658, 9.641], [3.549, 3.309, 3.651], [0.462, 4.949, 6.897], [2.743, 9.728, 6.447]], "Hf": [[1.192, 2.355, 5.584], [4.356, 9.356, 3.553], [8.806, 1.053, 3.808]], "La": [[5.498, 1.336, 1.527], [9.003, 2.401, 0.507], [1.4, 0.686, 9.003], [6.806, 6.895, 4.541], [7.925, 7.474, 8.629]], "O": [[1.456, 7.01, 9.542], [2.546, 6.433, 3.972], [4.233, 0.331, 4.492], [7.992, 8.293, 6.258], [6.393, 3.515, 7.141], [2.294, 9.102, 2.848], [1.55, 3.575, 7.523], [9.868, 6.666, 0.346], [1.613, 9.305, 7.782], [3.02, 8.566, 5.132], [4.052, 10.3, 1.714], [3.053, 7.569, 0.685], [3.723, 5.07, 7.48], [2.242, 5.393, 1.616], [9.092, 8.993, 2.01], [8.845, 10.7, 7.217], [8.044, 5.116, 10.108], [4.29, 10.283, 7.328], [4.063, 2.233, 7.755], [3.121, 4.948, 9.969], [6.818, 3.378, 0.998], [4.892, 7.465, 3.09], [7.219, 6.057, 6.91], [0.686, 8.92, 0.372], [0.466, 7.212, 2.427], [2.198, 2.004, 3.778], [1.543, 6.455, 6.565], [4.761, 2.729, 5.051], [5.918, 8.956, 10.584], [9.881, 0.651, 2.055], [10.166, 5.849, 8.081], [8.539, 9.245, 10.3], [3.166, 10.093, 9.985], [0.18, 8.733, 5.043], [2.359, 0.842, 6.31], [0.584, 4.808, 10.718], [5.732, 5.991, 9.124], [9.762, 3.266, 9.059], [9.15, 3.126, 2.965], [7.721, 1.629, 8.872], [0.703, 2.844, 1.516], [2.532, 4.072, 5.157], [4.597, 4.806, 3.287], [5.354, 3.467, 9.624], [10.021, 8.378, 7.844], [6.883, 1.762, 3.644], [8.337, 10.248, 4.836], [3.527, 2.955, 1.721], [7.54, 0.473, 0.703], [10.548, 4.069, 5.452], [2.373, 2.58, 9.954], [8.513, 2.235, 5.66], [4.092, 7.906, 8.751], [7.284, 4.391, 4.67], [10.747, 1.303, 4.357], [6.219, 1.037, 6.453], [5.766, 9.042, 5.185], [7.421, 7.214, 1.767], [5.041, 5.852, 0.762], [9.078, 6.037, 3.595], [10.172, 0.585, 10.136], [4.949, 6.05, 5.708], [6.654, 9.543, 8.17], [1.583, 0.37, 1.183], [6.291, 9.767, 2.608], [0.02, 1.595, 7.157], [5.496, 0.671, 9.629]], "Ti": [[6.928, 9.866, 6.233], [6.32, 4.723, 10.711], [3.903, 6.125, 2.371], [3.105, 3.678, 8.522], [5.718, 5.255, 7.344], [4.76, 9.575, 9.093], [5.844, 2.164, 8.503], [1.086, 6.647, 0.629], [0.914, 1.382, 2.516], [7.15, 9.004, 1.258], [4.343, 1.113, 6.076], [10.012, 9.98, 0.572], [9.04, 1.691, 7.407], [0.875, 7.647, 7.989], [2.584, 9.568, 0.903], [9.081, 4.325, 4.236], [2.189, 3.707, 0.663], [1.437, 7.972, 3.959], [3.98, 6.593, 10.032], [6.626, 2.738, 5.219], [9.305, 7.153, 2.012], [9.87, 4.925, 9.641], [3.139, 5.743, 5.633]]}}, "run_times": ["melt and quench on the learned potential PET-MAD-S 1.6 (with VASP's single points, to correct its pressure), 6 runs (101 to 103 atoms): 7,504 to 7,943 s each on 4 vCPUs (AMD EPYC).", "r²SCAN+rVV10 relaxation in VASP, 6 runs (101 to 103 atoms): 830 to 10,174 s each on 16 vCPUs (AMD EPYC, Intel Xeon).", "r²SCAN response to a field in VASP, 4 runs (101 to 103 atoms): 1,297 to 3,563 s each on 16 vCPUs (AMD EPYC, Intel Xeon).", "r²SCAN response to a field in VASP (again, by damped steps, as the Born charges had missed their sum rule) (101 atoms): 3,183 s on 16 vCPUs (AMD EPYC).", "r²SCAN+rVV10 force constants in VASP, 4 runs (101 to 103 atoms): 1,189 to 2,107 s each on 16 vCPUs (AMD EPYC, Intel Xeon).", "r²SCAN+rVV10 elastic constants in VASP, 6 runs (101 to 103 atoms): 2,240 to 5,141 s each on 16 vCPUs (AMD EPYC, Intel Xeon).", "HSE06 levels in VASP, 4 runs (101 to 103 atoms): 317 to 646 s each on 16 vCPUs (AMD EPYC).", "r²SCAN optical spectrum in VASP, 4 runs (101 to 103 atoms): 819 to 1,169 s each on 16 vCPUs (AMD EPYC, Intel Xeon)."]}